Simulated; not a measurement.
{"formula": "Sr2NiCu3", "space_group": "Fmmm", "property": "electric field gradients and quadrupole couplings", "method": {"name": "r²SCAN", "program": "our DFT code", "known_error": "In our tests on 74 crystals, 83 quadrupole couplings of various elements lay typically 10% from the measured ones, and within 25% four times in five, though small ones can be far off."}, "notes": ["The gradients are for atoms at rest. Vzz is the tensor's principal value of largest size. A coupling is the size of eQVzz/h, for the isotope's tabulated quadrupole moment Q (Stone, IAEA, INDC(NDS)-0833, 2021). A site's number counts its element's sites in the structure's order.", "The gradient at Ni is less sure than the known error says. In our repeats of gradients over 0.3 × 10²¹ V/m² that passed our other checks, our DFT code's and VASP's sizes differed by over a quarter at 17 of 48 sites of Ni and 12 of 44 of Ir, against 4% of all others."], "caution": "Some of these results are doubtful; see the notes after them.", "values": {"sites": {"Sr1": {"Vzz_1e21_V_per_m2": -4.08, "asymmetry": 0.21, "isotope": "87Sr", "quadrupole_coupling_size_MHz": 30.1, "highest_NQR_line_MHz": 5.0}, "Sr2": {"Vzz_1e21_V_per_m2": -4.16, "asymmetry": 0.26, "isotope": "87Sr", "quadrupole_coupling_size_MHz": 30.7, "highest_NQR_line_MHz": 5.09}, "Ni": {"Vzz_1e21_V_per_m2": 0.61, "asymmetry": 0.12, "isotope": "61Ni", "quadrupole_coupling_size_MHz": 2.39, "highest_NQR_line_MHz": 1.2}, "Cu1": {"Vzz_1e21_V_per_m2": 3.81, "asymmetry": 0.09, "Vzz_axis": "along b", "isotope": "63Cu", "quadrupole_coupling_size_MHz": 20.3, "highest_NQR_line_MHz": 10.2}, "Cu2": {"Vzz_1e21_V_per_m2": 3.93, "asymmetry": 0.06, "Vzz_axis": "along b", "isotope": "63Cu", "quadrupole_coupling_size_MHz": 20.9, "highest_NQR_line_MHz": 10.5}}}, "structure": {"cell": {"a": 8.328, "b": 8.564, "c": 14.409}, "sites": [["Sr", "8f", 0.25, 0.25, 0.25], ["Sr", "8h", 0, 0.2489, 0], ["Ni", "8i", 0, 0, 0.1661], ["Cu", "8i", 0, 0, 0.3307], ["Cu", "16n", 0.2467, 0, 0.0845]], "relaxed_in": "r²SCAN", "starting_structure": "a calculated one from the Alexandria database"}, "ground_state": {"method": "r²SCAN", "program": "our DFT code", "energy_above_hull_meV_per_atom": 70, "magnetic_order": "none"}, "notes_on_the_results": {"notes": ["By Löwdin's projections, Cu1's d orbitals hold 9.78 electrons, and dxy + dx²−y² − (dxz + dyz)/2 − dz² is −0.02, with z along the axis of Vzz; Cu2's d orbitals hold 9.78 electrons, and dxy + dx²−y² − (dxz + dyz)/2 − dz² is −0.02, with z along the axis of Vzz. These counts move charge from anions to cations, so they compare only between sites with like neighbours, and to about 0.03 electron. A positive imbalance makes Vzz more positive, but uneven p orbitals, which aren't counted, often outweigh it.", "At Sr1, Sr2 and Ni, a coarser mesh of k-points may change the gradient by up to a quarter, or by 0.04 × 10²¹ V/m² where it is small."]}, "run_times": {"this_property": ["Our DFT code, r²SCAN single point with electric field gradients, 2 runs (12 atoms): 10 s (360 k-points) and 52 s (864 k-points) on 16 vCPUs.", "Our DFT code, r²SCAN single point (12 atoms, 360 k-points): 13 s on 16 vCPUs (AMD EPYC).", "Together these used 20 vCPU-minutes."]}}